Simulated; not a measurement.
{"formula": "TlCu6S4", "space_group": "I4/mmm", "property": "plasma frequency and Fermi velocity", "method": {"name": "r²SCAN", "program": "The DFT code and BoltzTraP2 26.3.1", "known_error": "In our tests on 28 metals, its plasma frequencies missed the measured ones by 13% in the median and were mostly too high, most of all in the magnets Fe and FeSn, at 1.7 and 2.6 times the measured."}, "notes": ["BoltzTraP2 interpolated the bands from 684 irreducible k-points. The sums over the Fermi surface are at 300 K, without spin–orbit coupling. The plasma frequency is Drude's, unscreened. All electrons are taken to have one mean free path λ, which isn't calculated. Correlations that make electrons heavier are left out."], "values": {"plasma_frequency_eV": 1.86, "rms_fermi_velocity_1e5_m_per_s": 2.37, "resistivity_times_mean_free_path_1e-16_ohm_m2": 36.1, "lowest_plasma_frequency_eV": 0.88, "highest_plasma_frequency_eV": 2.19, "resistivity_times_mean_free_path_along_best_axis_1e-16_ohm_m2": 26.3, "resistivity_times_mean_free_path_along_worst_axis_1e-16_ohm_m2": 142}, "structure": {"cell": {"a": 3.893, "c": 24.2}, "sites": [["Tl", "2a", 0, 0, 0], ["Cu", "4d", 0, 0.5, 0.25], ["Cu", "8g", 0, 0.5, 0.13], ["S", "4e", 0, 0, 0.1944], ["S", "4e", 0, 0, 0.4183]], "relaxed_in": "r²SCAN", "starting_structure": "a calculated one from the Materials Project"}, "ground_state": {"method": "r²SCAN", "program": "dft", "energy_above_hull_meV_per_atom": 23, "magnetic_order": "none"}, "notes_on_the_results": {"notes": ["The plasma frequency is 2.19 eV in the ab plane and 0.88 along c, with a root mean square of 1.86. On their own k-mesh, these sums have 0.39 states per eV and atom at the Fermi level.", "The resistivity times λ is 26.3 × 10⁻¹⁶ Ω m² in the ab plane and 142 along c, with a harmonic mean of 36.1.", "The remaining notes are on the crystal's structure and ground state.", "The ground state's Fermi level lies about 0.4 eV below a gap of about 1.0 eV, with 1 hole between them for every 11 atoms."]}, "run_times": {"this_property": ["r²SCAN single point with band energies (11 atoms, 256 k-points, bands at 51 k-points): 18 s on 4 vCPUs (AMD EPYC).", "r²SCAN single point with band energies, 6 runs (11 atoms, 256 k-points): from 9 s (bands at 119 k-points) to 30 s (bands at 684 k-points) on 16 vCPUs (AMD EPYC), summing to 1.8 min.", "BoltzTraP2, band interpolation and Boltzmann transport, 4 runs (11 atoms, 6 bands): from 3 s (51 irreducible k-points) to 6 s (684 irreducible k-points) on 4 vCPUs (AMD EPYC), summing to 15 s.", "Together these used 30 vCPU-minutes."]}}